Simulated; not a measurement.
{"subject": "a clean grain boundary", "material": "Nb (bcc)", "boundary": "Σ3 (112)[1-10] symmetric tilt boundary", "method": "Plane-wave PAW DFT in our DFT code, at 0 K, without vibrations or spin–orbit coupling. The cell is a periodic bicrystal of 20 atoms, with two equivalent boundaries about 14 Å apart. r²SCAN relaxed its atoms (to 0.01 eV/Å, from a shaken start in place of the program's test for saddles) and its third vector, with the other two held at r²SCAN's bulk lattice. The boundary's energy is the bicrystal's excess over the perfect crystal, on the same k-points in the plane. The work of separation is the energy to part one boundary into two faces in the same repeat, so it has no plastic work and no larger reconstruction. The faces are as the cut leaves them, and may keep part of the boundary. r²SCAN relaxed the faces on a coarser mesh, and their energy is on the bicrystal's. The values in PBEsol and RPBE are single points on r²SCAN's structures, scaled evenly to each method's own bulk volume. The bicrystal's mesh has 256 k-points, a Gaussian smearing of 0.15 eV is extrapolated to none, and the smooth cutoff's middle is 450 eV in r²SCAN, 450 eV in PBEsol and 450 eV in RPBE. The search for lower electronic states was on for these energies.", "search": "Potentials only proposed the structures. 4,471 trials, many with annealing, varied the grains' slide and the boundary's number of atoms, in repeats of up to 7 coincidence cells. Most ran on the learned potential NEP89, and the learned potential PET-MAD ranked the best. The first two searches, which were independent, ended on the same energy. r²SCAN relaxed 2 candidates, and this is the lowest that ended soundly, or the simplest within 0.003 J/m² plus 0.7% of it. The cut is the weakest that the potential found among 5 flat and wavy ones.", "lab_check": "This sort missed its lab check, of clean boundaries in metals. The median of three of our higher-energy boundaries stood for a polycrystal. The energies were measured hot, and ours are at 0 K. Works of separation are unchecked.", "our_tests": "These are of samples from all our crystals. Of 62 boundaries searched again, about three times as long and from other seeds, 4 fell by 3 to 5% in energy and no other by over 1%. In 30, grains 1.7 times as thick changed the energy by 1.3% on average (at most 6.5%), and the excess volume by 0.03 Å (10% of its mean). Relaxing 13 again, with no symmetry and the program's own tolerances and test for saddles, left 12 within 0.5%, while one grain of the other transformed. On six, VASP's r²SCAN was within 3% of our DFT code's in the work of separation, and in the energy within 4%, or 0.003 J/m² for a twin of 0.02.", "doubts": ["Some of these results are doubtful; see the notes after them."], "geometry": {"relation": "The upper grain is the lower one turned by 180° about the boundary's normal.", "disorientation_deg": 60.0, "lower_grain's_directions": {"x": "[1-10]", "y": "[11-1]"}, "r²SCAN_lattice_constants_A": [3.303, 3.303, 3.303], "in_series": ["symmetric tilt about [1-10], at 70.5° (the tilt angle, which is 0° on (001))", "symmetric tilt about [-111], at 60.0° (the tilt angle, which is 0° on (110))", "the misorientation of the (111) twin, on other planes through [1-10], at 90.0° (the plane's inclination to (111))"]}, "boundary_energy_J_m2": {"r²SCAN": 0.239, "PBEsol": 0.27, "RPBE": 0.237}, "work_of_separation_J_m2": {"r²SCAN": 4.81, "PBEsol": 5.03, "RPBE": 4.19}, "agreement": "The methods agree on the sign of the boundary's energy, and span 14% of r²SCAN's value. The methods agree on the sign of the work of separation, and span 17% of r²SCAN's value.", "r²SCAN_form": {"about": "A bond joins atoms within 3.99 Å. An atom is disturbed if its nearest shells, of twelve or more atoms, lie, as a root mean square, over a tenth of the shortest bond from their places in either grain. A hole's radius is the distance from its middle to the nearest nucleus. Counts are for one boundary.", "excess_volume_A3_per_A2": 0.03, "repeat_in_coincidence_cells": 1, "repeat's_area_A2": 13.4, "the_boundary's_plane_is": "a glide plane", "disturbed_atoms_per_nm2": 15.0, "net_bonds_missing_per_nm2": 0.0, "bonds_cut_in_separation_per_nm2": 59.9, "shortest_distances_A": {"bicrystal": {"Nb–Nb": 2.8}, "bulk": {"Nb–Nb": 2.86}}, "roomiest_hole's_radius_A": {"bicrystal": 1.9, "bulk": 1.85}}, "r²SCAN_sites": {"about": "The 2 most disturbed of the boundary's unlike sites, and then the bulk's.", "columns": ["element", "height_over_the_boundary_A", "in_each_repeat", "bonds", "shortest_bond_A", "mean_bond_A", "voronoi_volume_A3", "bader_charge_e"], "rows": [["Nb", 0.68, 2, 14, 2.8, 3.07, 18.3, 0.01], ["Nb", 2.06, 2, 14, 2.8, 3.07, 18.0, -0.03], ["Nb", "bulk", null, 14, 2.86, 3.05, 18.0, 0.0]]}, "r²SCAN_structure": {"about": "The relaxed bicrystal, in Cartesian Å. One boundary lies at z = 13.51, and the other at about 0.", "cell": [[4.672, 0.0, 0.0], [0.0, 2.861, 0.0], [0.0, 0.0, 27.026]], "atoms": ["Nb 0.00 2.06 0.68", "Nb 2.34 1.20 2.06", "Nb 0.00 0.26 3.38", "Nb 2.34 2.15 4.73", "Nb 0.00 1.19 6.08", "Nb 2.34 0.24 7.44", "Nb 0.00 2.14 8.78", "Nb 2.34 1.17 10.13", "Nb 0.00 0.23 11.45", "Nb 2.34 2.23 12.83", "Nb 0.00 0.80 14.20", "Nb 2.34 1.66 15.57", "Nb 0.00 2.60 16.90", "Nb 2.34 0.71 18.24", "Nb 0.00 1.67 19.59", "Nb 2.34 2.62 20.95", "Nb 0.00 0.72 22.30", "Nb 2.34 1.69 23.64", "Nb 0.00 2.63 24.97", "Nb 2.34 0.63 26.34"]}, "notes_on_the_results": {"doubts": ["So small an energy is sensitive to the k-points. ", "In r²SCAN the cleaved cell is spin-polarised."]}, "run_times": ["search for the boundary's low forms, on the learned potential NEP89 (in LAMMPS) and the learned potential PET-MAD, 2 runs: 447 to 480 s each on 16 vCPUs (AMD EPYC, Intel Xeon).", "r²SCAN relaxation of the bulk, in our DFT code (1 atoms): 16 s on 16 vCPUs (AMD EPYC).", "r²SCAN relaxation of one form of the boundary, with single points of it and of the perfect crystal, in our DFT code, 2 runs (20 atoms): 64 to 74 s each on 8 vCPUs (AMD EPYC).", "search for the boundary's lowest vacancy and self-interstitial, on the search's potentials (120 atoms): 56 s on 16 vCPUs (AMD EPYC).", "r²SCAN relaxation of the boundary's supercell, in our DFT code, 2 runs (120 atoms): 34 to 94 s each on 16 vCPUs (AMD EPYC).", "search for the weakest cut, on the learned potential PET-MAD (20 atoms): 19 s on 16 vCPUs (Intel Xeon).", "r²SCAN relaxation and single point of the cleaved cell, in our DFT code (20 atoms): 369 s on 8 vCPUs (AMD EPYC).", "r²SCAN single points of the bicrystal and the perfect crystal, in our DFT code (20 atoms): 146 s on 8 vCPUs (AMD EPYC).", "PBEsol relaxation of the bulk, in our DFT code (1 atoms): 12 s on 16 vCPUs (AMD EPYC).", "PBEsol single points of the bicrystal and the perfect crystal, in our DFT code (20 atoms): 176 s on 8 vCPUs (Intel Xeon).", "PBEsol single point of the cleaved cell, in our DFT code (20 atoms): 203 s on 8 vCPUs (Intel Xeon).", "RPBE relaxation of the bulk, in our DFT code (1 atoms): 12 s on 16 vCPUs (AMD EPYC).", "RPBE single points of the bicrystal and the perfect crystal, in our DFT code (20 atoms): 195 s on 8 vCPUs (Intel Xeon).", "RPBE single point of the cleaved cell, in our DFT code (20 atoms): 270 s on 8 vCPUs (Intel Xeon)."]}